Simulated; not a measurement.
{"formula": "CuScGeTe3", "space_group": "Cmcm", "property": "optical response and colour of a metal", "method": {"name": "r²SCAN+rVV10", "program": "dft", "known_error": "In our tests on 21 metals, its reflectance near 633 nm missed the measured one by 4 percentage points in the median, but by 19 to 28 in copper, TiN and AuAl₂, and in an earlier test by 38 in VN."}, "notes": ["The spectrum is that of independent particles, without local fields or spin–orbit coupling. The free electrons' damping isn't calculated, but taken as 0.1 eV. The transitions between bands are smeared by 0.1 eV, and their lifetimes, which would smooth peaks and dips, are left out.", "A reflectance is a flat surface's at normal incidence, and the colour is that of its mirror reflection in daylight. They and ε are means over polarisations. The film is free-standing and has that mean ε, and the sunlight is AM1.5G. The sphere is far smaller than the wavelength, and a value for a range is a mean over photon energy.", "Local fields would change ε most for light polarised perpendicular to its layers.", "The remaining notes are on the crystal's structure and ground state.", "r²SCAN+rVV10 puts Cu's and Ag's filled d levels too high, so such a compound's gap is typically 0.6 to 1.1 eV too narrow, and can close."], "caution": "Some of these results are doubtful; see the notes after them.", "structure": {"cell": {"a": 4.006, "b": 14.348, "c": 10.88}, "sites": [["Cu", "4c", 0, 0.4614, 0.25], ["Sc", "4a", 0, 0, 0], ["Ge", "4c", 0, 0.8247, 0.25], ["Te", "4c", 0, 0.0786, 0.25], ["Te", "8f", 0, 0.357, 0.0524]], "relaxed_in": "r²SCAN+rVV10", "starting_structure": "a calculated one from the Open Quantum Materials Database"}, "values": {"unscreened_plasma_energy_of_free_electrons_eV": null, "polarisation_of_plasmon_and_onset": "none, as they are those of the mean ε", "lowest_plasmon_eV": null, "interband_onset_eV": 0.36, "reflectance_percent": {"450 nm": 49, "550 nm": 51, "633 nm": 50, "650 nm": 50}, "permittivity_at_633_nm": {"ε1": 19, "ε2": 23}, "interband_ε2": {"0.5 eV": 1.5, "0.75 eV": 1.6, "1 eV": 4.6, "1.25 eV": 5.3, "1.5 eV": 9.2, "2 eV": 24, "3 eV": 15, "5 eV": 9.8}, "colour_CIELAB": {"L*": 76, "a*": -1, "b*": 2, "C*": 2}, "sunlight_absorbed_by_an_opaque_piece_percent": 55, "daylight_through_a_10_nm_film_percent": 19, "width_of_hyperbolic_range_eV": 0.0, "absorption_of_a_small_sphere_in_water_um2_per_um3": {"400 to 700 nm": 10, "700 to 1350 nm": 1.7}, "mean_interband_ε2_from_800_to_2500_nm": 4.3}, "ground_state": {"method": "r²SCAN+rVV10", "program": "dft", "energy_above_hull_meV_per_atom": 118, "magnetic_order": "none"}, "notes_on_the_results": {"notes": ["In this method it is a semimetal, whose few free carriers depend on how the Fermi level is smeared. Their plasma energy comes out about 1.4 eV (1.6 along a, 1.3 along b and 1.1 along c), which is too rough to count as a value, and the plasmon gets none either.", "Up to 8 eV, the mean ε₂ of the transitions between bands has a local peak of 24 at 2.1 eV. It first reaches 1 at 0.36 eV.", "At 633 nm, by axis, ε is 23 + 37i along a, 14 + 12i along b and 21 + 21i along c. Depending on the polarisation, it reflects 59% along a, 41% along b and 51% along c, a contrast of 18 points.", "The absorption of a small sphere of it in water has no strong, clear peak between 0.5 and 5 eV, but rises to 47 μm² per μm³ by 5 eV. The sphere's plasmon needs ε₁ near −3.5 and a small ε₂.", "From 4.35 eV to 6.76 eV, ε₁ is negative for one polarisation and positive for another, and that is the widest of several such stretches. But to count as hyperbolic it has to be larger in size than ε₂ in both, and no such range is 0.05 eV wide. Within that stretch it comes nearest at 6.32 eV, where ε is −2.5 + 5.1i along a, 2.7 + 6.6i along b and −1.3 + 5.3i along c.", "The remaining notes are on the crystal's structure and ground state.", "The crystal's relaxation moved far from the starting structure."]}, "run_times": {"this_property": ["r²SCAN+rVV10 single point with independent-particle optics (12 atoms, 180 k-points, 90-point k-mesh for the optics, 189 bands, k·p interpolation between the k-points): 59 s on 16 vCPUs (AMD EPYC)."]}}